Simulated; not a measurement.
{"formula": "Sr6IrPt", "space_group": "Amm2", "property": "Mössbauer parameters", "of": {"nucleus": "193Ir"}, "method": {"name": "r²SCAN+rVV10", "program": "dft", "known_error": "These runs use's own PAW data, which differ from the ground state's."}, "notes": ["Spin–orbit coupling is left out, which can move the gradients at and beside Ir and Pt. In our tests it moved some heavy elements' by next to nothing, and Bi's in Bi₂Se₃ by over half."], "values": {"sites": {"Ir": {"isomer_shift_mm_per_s": 2.13, "quadrupole_splitting_mm_per_s": -0.87, "Vzz_1e21_V_per_m2": -5.18, "asymmetry": 0.72, "Vzz_axis": "along a"}}}, "structure": {"cell": {"a": 9.85, "b": 4.283, "c": 13.872}, "sites": [["Sr", "2a", 0, 0, 0], ["Sr", "2b", 0.5, 0, 0.1717], ["Sr", "4c", 0.1753, 0, 0.7416], ["Sr", "4c", 0.3154, 0, 0.4346], ["Ir", "2a", 0, 0, 0.3484], ["Pt", "2b", 0.5, 0, 0.828]], "relaxed_in": "r²SCAN+rVV10", "starting_structure": "a calculated one from the Open Quantum Materials Database"}, "ground_state": {"method": "r²SCAN+rVV10", "program": "dft", "energy_above_hull_meV_per_atom": 29, "magnetic_order": null}, "notes_on_the_results": {"notes": ["The parameters are for atoms at rest. Velocities are for the γ ray of 73 keV. The splitting has the sign of eQVzz, for the ground level's tabulated quadrupole moment Q of +751 mb (Stone, IAEA, INDC(NDS)-0833, 2021).", "By Löwdin's projections in the DFT code, Ir's d orbitals hold 8.35 electrons, and dxy + dx²−y² − (dxz + dyz)/2 − dz² is +0.02, with z along the axis of Vzz. These counts move charge from anions to cations, so they compare only between sites with like neighbours, and to about 0.03 electron. A positive imbalance makes Vzz more positive, but uneven p orbitals, which aren't counted, often outweigh it.", "The isomer shift is against Ir metal, from the density at the nucleus by a straight line that is fitted to the measured shifts of 7 sites. So few sites make the known error itself unsure, and five of them are complex ions, which we calculated in salts of our own choice."]}, "run_times": {"this_property": ["r²SCAN+rVV10 single point with electric field gradients (8 atoms, 1,500 k-points): 2.6 min on 4 vCPUs (Intel Xeon).", "r²SCAN+rVV10 single point with electric field gradients on a coarser k-mesh as a check (8 atoms, 750 k-points): 36 s on 4 vCPUs (AMD EPYC).", "r²SCAN+rVV10 single point (8 atoms, 324 k-points): 13 s on 16 vCPUs (AMD EPYC).", "Together these used 16 vCPU-minutes."]}}